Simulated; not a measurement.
{"material": "Hf0.5Zr0.5O2 with Ga on 6.25% of the cation sites and compensating vacancies on 1.56% of the O sites, as a (001) film at +1% biaxial strain", "series": ["Hf0.5Zr0.5O2 with 2 X on cation sites and 1 anion vacancy, in a cell of 32 formula units, as a (001) film at +1% strain: the element X changes", "Hf0.5Zr0.5O2 with 2 Ga on cation sites and 1 anion vacancy, in a cell of 32 formula units, as a (001) film: the strain changes", "Fluorite oxides with 2 Ga on cation sites and 1 anion vacancy, in a cell of 32 formula units, as a (001) film at +1% strain: the host changes"], "method": "Plane-wave PAW DFT in our DFT code, with static nuclei, in a neutral periodic cell of 32 formula units, Hf15Zr15Ga2O63. Structures were searched with the learned potential PET-MAD, which also proposed the steps, and relaxed on r²SCAN+rVV10's forces at the k-point (¼, ¼, ¼). Values in r²SCAN, PBEsol and LDA are each relaxed again in that functional, on its own lattice, and HSE06's are single points on the r²SCAN+rVV10 structures. Energies, gaps and charges are taken on four k-points that include Γ, after a search for lower electronic states, which also tries spin in the main method, and in the others if the gap is narrow. A gap is between the last filled and the first empty level there, a defect's included. The smooth cutoff is centred at 570 eV, or 510 eV in HSE06. The film is a bulk cell with no surfaces, whose plane is held at this strain from the same composition's stress-free polar phase (positive is tensile). It can stretch and shear out of that plane. The polar phase's long axis is a, its polar and spacer layers alternate along b, and its polar axis is c. Space groups are those of the pure oxides. The starting state was tested for a plateau by relaxing its atoms further, towards 0.001 eV/Å, and then its cell if they moved, and any fall of over 0.5 meV per formula unit was kept. The reversed states and any minimum on a route weren't tested so. The cations are in one fixed quasi-random arrangement. Coordinations are Hoppe's effective ones, with their weighted bond lengths. The dopants' and vacancies' sites aren't searched again in the reversed state, so it can differ in energy. Uniform reversal is a climbing elastic band on which the rows of anions along c are held in step, as is the ions' net shift along a and b. The atoms are otherwise free. A barrier is its top over the starting state. That top wasn't tested for a second unstable direction, so a lower way may lie beside it. The polarisation is half the charge that a reversal moves along c, by Berry phases. Those phases, and the images' and the reversed state's energies, are at (¼, ¼, ¼). The steepest slope is the field along c at which the band's own path would run downhill throughout. Nothing is relaxed in a field, so it only estimates the intrinsic coercive field. Real films switch by nuclei and moving walls, at lower fields. The free path holds no atoms, and its barrier depends on the cell's size. It was searched with PET-MAD, on which its way between the saddles rests. The other methods have only the saddle that is highest in the main one.", "known_errors": ["The checks against measurements give mean differences, for r²SCAN+rVV10 unless another method is named. Our marks were set beforehand. A value's is in brackets, and changes between compositions or stresses have to be within 50% of their size, with 80% going the right way.", "The polarisation by the tetragonal route, against spontaneous ones inferred from Y-doped HfO2 films: 12% off on 3 values (mark 20%). This met our marks.", "That polarisation, against √3 times the remanent one of (111) HfO2 films with Ce, Y or Zr: 2.1 times as large on 5 values (mark 20%); the changes are 46% off; 2 of 2 go the right way. This missed our marks. A remanent value counts only the part of a film that is polar and switches.", "The steepest slope of a uniform reversal's energy against its polarisation, on the route where it's least, against the coercive fields along c of (111) HfO2 films with Ce, Y or Zr: 7.7 times as large on 5 values (mark 50%). This missed our marks. Films switch by nuclei and moving walls.", "Barriers have no measured values. Other dopants weren't checked, nor the effects of vacancies or strain.", "VASP's r²SCAN+rVV10 differs by 4% on 22 barriers (of 74 meV per formula unit on average).", "In undoped crystals, on 24 barriers (of 106 meV per formula unit on average), the differences from the RPA are 5% for r²SCAN+rVV10, 7% for r²SCAN, 5% for PBEsol, 9% for LDA and 12% for HSE06.", "The free path is searched twice, the second time harder, and the lower sound one is kept. ", "Our DFT code warns that the Berry phases' mesh is coarse, but 2×2×4 k-points changed 15 polarisations by 0.3% at most.", "Another quasi-random arrangement of the dopants changed 48 uniform barriers by 11% on average, and 37 meV per formula unit at most."], "doubts": ["Some of these results are doubtful; see the notes after them."], "starting_state": {"r²SCAN+rVV10": {"a_b_c_A": [5.296, 5.077, 5.031], "angles_deg": [90.2, 90.1, 90.0], "volume_per_cation_site_A3": 33.82, "by_element": {"Ga": {"coordination": 4.8, "bond_A": 1.959, "bader_charge_e": 2.0}, "Hf": {"coordination": 6.6, "bond_A": 2.132, "bader_charge_e": 2.73}, "Zr": {"coordination": 6.5, "bond_A": 2.141, "bader_charge_e": 2.69}, "O": {"coordination": 3.3, "bond_A": 2.126, "bader_charge_e": -1.35}}, "mean_anion_shifts_from_fluorite_A": {"tetragonal_along_a": 0.365, "polar_along_c": 0.236, "antipolar_along_c": 0.244}, "mean_stress_in_the_plane_GPa": 4.0}, "gap_eV": {"r²SCAN+rVV10": 3.95, "HSE06": 5.08}}, "uniform_reversal": {"by the tetragonal structure": {"motion": "The threefold oxygens go back through their fluorite sites, and the same layers end polar.", "barrier_meV_per_formula_unit": {"r²SCAN+rVV10": 41.7, "PBEsol": 39.3, "LDA": 43.7, "HSE06": 36.4}, "polarisation_uC_per_cm2": {"r²SCAN+rVV10": 41.1, "r²SCAN": 38.4, "PBEsol": 42.2, "LDA": 45.2}, "steepest_slope_as_a_field_there_and_back_MV_per_cm": {"r²SCAN+rVV10": [7.8, 5.1], "PBEsol": [7.8, 6.9], "LDA": [7.3, 4.9]}, "reversed_state's_energy_meV_per_formula_unit": {"r²SCAN+rVV10": 32.6, "r²SCAN": 30.3, "PBEsol": 29.9, "LDA": 33.9}, "no_field": "In r²SCAN the band takes another way, or is too irregular for one.", "r²SCAN+rVV10": {"tetragonal_minimum": "a distorted one, in which only 46% of the Hf and Zr that could have eight bonds keep them", "anions'_mean_travel_against_the_cations_A": 0.459, "effective_charge_of_an_anion_over_that_travel_e": -1.92, "images": {"charge_switched_uC_per_cm2": [0.0, 6.6, 13.7, 20.3, 25.9, 33.2, 37.6, 43.5, 51.5, 59.6, 67.7, 75.6, 82.2], "energy_meV_per_formula_unit": [0.0, 4.9, 15.2, 24.7, 27.1, 22.1, 18.5, 21.7, 28.9, 37.9, 41.9, 37.6, 32.6], "largest_force_left_eV_per_A": 0.03}}, "top": {"r²SCAN+rVV10": {"a_b_c_A": [5.296, 5.077, 5.054], "angles_deg": [89.9, 88.2, 90.0], "volume_per_cation_site_A3": 33.95, "by_element": {"Ga": {"coordination": 4.6, "bond_A": 1.948, "bader_charge_e": 2.01}, "Hf": {"coordination": 6.1, "bond_A": 2.116, "bader_charge_e": 2.73}, "Zr": {"coordination": 6.1, "bond_A": 2.122, "bader_charge_e": 2.68}, "O": {"coordination": 3.1, "bond_A": 2.11, "bader_charge_e": -1.35}}, "mean_anion_shifts_from_fluorite_A": {"tetragonal_along_a": 0.353, "polar_along_c": -0.138, "antipolar_along_c": -0.157}, "mean_stress_in_the_plane_GPa": 2.3}, "gap_eV": {"r²SCAN+rVV10": 4.04, "HSE06": 5.17}}}, "with the layers changing roles": {"motion": "The spacer layers turn polar as the polar ones turn into spacers. Halfway is the Pbcn structure, or the tetragonal one where the antipolar shift vanishes.", "barrier_meV_per_formula_unit": {"r²SCAN+rVV10": 26.3, "PBEsol": 20.3, "LDA": 31.0}, "HSE06_along_the_band": {"about": "The r²SCAN+rVV10 top is image 14, where the start is 0. HSE06 was run on each inner image whose r²SCAN+rVV10 energy over the start is positive and exceeds 80% of HSE06's at that top, and its highest counts as its top. Its own path wasn't relaxed.", "energy_by_image_meV_per_formula_unit": {"3": 9.6, "4": 13.5, "5": 12.5, "6": 8.0, "7": -0.6, "12": 0.3, "13": 10.7, "14": 14.1, "15": 15.5, "16": 14.6, "the band's end": 15.6}}, "polarisation_uC_per_cm2": {"r²SCAN+rVV10": 41.6, "PBEsol": 42.6, "LDA": 45.6}, "steepest_slope_as_a_field_there_and_back_MV_per_cm": {"r²SCAN+rVV10": [23.0, 16.0], "PBEsol": [27.2, 18.9], "LDA": [26.1, 17.6]}, "reversed_state's_energy_meV_per_formula_unit": {"r²SCAN+rVV10": 17.3, "PBEsol": 16.6, "LDA": 19.8}, "antipolar_shift_near_halfway_A": {"r²SCAN+rVV10": 0.23, "PBEsol": 0.23, "LDA": 0.22}, "r²SCAN+rVV10": {"note": "A structure on the way lies below both polar states, so they're only metastable against it.", "anions'_mean_travel_against_the_cations_A": 0.465, "effective_charge_of_an_anion_over_that_travel_e": -1.92, "images": {"charge_switched_uC_per_cm2": [0.0, 3.1, 7.3, 12.1, 17.6, 22.6, 27.4, 32.2, 36.4, 40.3, 46.5, 50.5, 55.2, 60.8, 65.0, 72.3, 77.8, 83.2], "energy_meV_per_formula_unit": [0.0, 1.9, 7.3, 14.9, 21.4, 23.4, 22.0, 16.4, 7.0, -5.2, -15.7, 3.9, 17.4, 25.1, 26.4, 23.8, 19.7, 17.3], "largest_force_left_eV_per_A": 0.08}}, "top": {"r²SCAN+rVV10": {"a_b_c_A": [5.296, 5.077, 5.075], "angles_deg": [89.9, 86.0, 90.0], "volume_per_cation_site_A3": 34.03, "by_element": {"Ga": {"coordination": 4.7, "bond_A": 1.947, "bader_charge_e": 2.01}, "Hf": {"coordination": 6.3, "bond_A": 2.116, "bader_charge_e": 2.73}, "Zr": {"coordination": 6.1, "bond_A": 2.12, "bader_charge_e": 2.68}, "O": {"coordination": 3.2, "bond_A": 2.11, "bader_charge_e": -1.35}}, "mean_anion_shifts_from_fluorite_A": {"tetragonal_along_a": 0.375, "polar_along_c": -0.128, "antipolar_along_c": 0.218}, "mean_stress_in_the_plane_GPa": 0.5}, "gap_eV": {"r²SCAN+rVV10": 3.97, "HSE06": 5.09}}}, "across the cation planes": {"motion": "The threefold oxygens go on through a plane of cations, by the Pbcm structure. That moves charge the opposite way to the other two routes.", "barrier_meV_per_formula_unit": {"r²SCAN+rVV10": 152.0, "r²SCAN": 169.5, "PBEsol": 151.2, "LDA": 142.4, "HSE06": 185.7}, "polarisation_uC_per_cm2": {"r²SCAN+rVV10": 72.4, "r²SCAN": 74.3, "PBEsol": 71.5, "LDA": 70.7}, "steepest_slope_as_a_field_there_and_back_MV_per_cm": {"r²SCAN+rVV10": [16.9, 15.2], "r²SCAN": [18.0, 16.1], "PBEsol": [17.0, 15.3], "LDA": [17.4, 15.6]}, "reversed_state's_energy_meV_per_formula_unit": {"r²SCAN+rVV10": 6.8, "r²SCAN": 6.4, "PBEsol": 5.8, "LDA": 6.3}, "r²SCAN+rVV10": {"anions'_mean_travel_against_the_cations_A": 0.76, "effective_charge_of_an_anion_over_that_travel_e": -2.04, "images": {"charge_switched_uC_per_cm2": [0.0, 7.4, 17.8, 32.9, 51.9, 73.9, 94.3, 112.6, 127.1, 137.6, 144.9], "energy_meV_per_formula_unit": [0.0, 8.2, 39.3, 89.0, 131.5, 151.9, 132.5, 89.6, 44.9, 15.2, 6.8], "largest_force_left_eV_per_A": 0.04}}, "top": {"r²SCAN+rVV10": {"a_b_c_A": [5.296, 5.077, 4.901], "volume_per_cation_site_A3": 32.95, "by_element": {"Ga": {"coordination": 5.1, "bond_A": 1.993, "bader_charge_e": 1.98}, "Hf": {"coordination": 6.4, "bond_A": 2.136, "bader_charge_e": 2.72}, "Zr": {"coordination": 6.3, "bond_A": 2.144, "bader_charge_e": 2.67}, "O": {"coordination": 3.1, "bond_A": 2.119, "bader_charge_e": -1.35}}, "mean_anion_shifts_from_fluorite_A": {"tetragonal_along_a": 0.367, "polar_along_c": 0.608, "antipolar_along_c": 0.608}, "mean_stress_in_the_plane_GPa": 6.3}, "gap_eV": {"r²SCAN+rVV10": 3.69, "HSE06": 4.79}}}}, "easiest_uniform_route": {"r²SCAN+rVV10": "with the layers changing roles", "PBEsol": "with the layers changing roles", "LDA": "with the layers changing roles"}, "lowest_free_path_found": {"search": "PET-MAD relaxed 14 paths, towards 3 reversed states. The one that was kept, by its r²SCAN+rVV10 top, began as the route with the layers changing roles, taken as a moving front. It has 3 high summits in PET-MAD, of which r²SCAN+rVV10 refined 1.", "barrier_meV_per_formula_unit": {"r²SCAN+rVV10": 21.9, "r²SCAN": 13.1, "LDA": 24.4}, "PET-MAD": {"deepest_well_on_the_way_under_both_polar_states_meV_per_formula_unit": 41}, "r²SCAN+rVV10": {"barrier_eV_per_cell": 0.7, "barrier_over_the_lowest_uniform_one": 0.83, "rows_of_oxygen_at_the_top": {"under a fifth of the way": 0, "on their way": 8, "over four fifths of the way": 8}}, "top": {"r²SCAN+rVV10": {"a_b_c_A": [5.296, 5.077, 5.081], "angles_deg": [90.1, 85.2, 90.0], "volume_per_cation_site_A3": 34.03, "by_element": {"Ga": {"coordination": 4.8, "bond_A": 1.955, "bader_charge_e": 2.01}, "Hf": {"coordination": 6.4, "bond_A": 2.118, "bader_charge_e": 2.73}, "Zr": {"coordination": 6.2, "bond_A": 2.124, "bader_charge_e": 2.68}, "O": {"coordination": 3.2, "bond_A": 2.114, "bader_charge_e": -1.35}}, "mean_anion_shifts_from_fluorite_A": {"tetragonal_along_a": 0.379, "polar_along_c": -0.115, "antipolar_along_c": 0.231}, "mean_stress_in_the_plane_GPa": 0.4}, "gap_eV": {"r²SCAN+rVV10": 3.88, "HSE06": 5.01}}}, "changes": {"from": "Hf0.5Zr0.5O2 with Ga on 6.25% of the cation sites and compensating vacancies on 1.56% of the O sites, as a (001) film at 0% biaxial strain", "the barrier to uniform reversal by the tetragonal structure, in meV per formula unit": {"r²SCAN+rVV10": -3.7, "PBEsol": -3.6, "LDA": -1.6, "HSE06": -4.6, "methods_agree_on_the_sign": "too close to tell among these, but there is no value in r²SCAN"}, "the barrier to uniform reversal with the layers changing roles, in meV per formula unit": "Not compared, as the two cases' bands pass by different structures halfway.", "the barrier to uniform reversal across the cation planes, in meV per formula unit": {"r²SCAN+rVV10": 8.3, "r²SCAN": 11.3, "PBEsol": 7.2, "LDA": 3.3, "HSE06": 11.6, "methods_agree_on_the_sign": "yes"}, "the barrier on the lowest free path found, in meV per formula unit": {"r²SCAN+rVV10": -7.0, "r²SCAN": -13.4, "LDA": -5.2, "methods_agree_on_the_sign": "yes among these, but there is no value in PBEsol"}, "the polarisation that reverses by the tetragonal structure, in μC/cm²": {"r²SCAN+rVV10": -3.9, "r²SCAN": -4.3, "PBEsol": -3.8, "LDA": -2.9, "methods_agree_on_the_sign": "yes"}, "the polarisation that reverses across the cation planes, in μC/cm²": {"r²SCAN+rVV10": 1.3, "r²SCAN": 1.8, "PBEsol": 1.1, "LDA": 0.3, "methods_agree_on_the_sign": "too close to tell"}}, "r²SCAN+rVV10_structure_at_the_top_with_the_layers_changing_roles": {"cell_A": [[10.592, 0.0, 0.0], [0.0, 10.154, 0.0], [0.715, 0.018, 10.125]], "fractional_positions": {"Ga": "0.0040 0.9956 0.0157; 0.2246 0.5156 0.2733", "Hf": "0.0201 0.9844 0.5352; 0.9881 0.2453 0.7759; 0.0238 0.4848 0.5213; 0.9851 0.7512 0.2648; 0.2735 0.2723 0.5261; 0.2689 0.7564 0.5240; 0.4845 0.2415 0.2665; 0.4823 0.2617 0.7864; 0.5090 0.4911 0.0378; 0.5281 0.4874 0.5296; 0.4834 0.7456 0.2734; 0.7312 0.0051 0.7669; 0.7573 0.2568 0.0277; 0.7768 0.2616 0.5256; 0.7621 0.7645 0.0262", "Zr": "0.9857 0.2279 0.2552; 0.0073 0.4859 0.0314; 0.9826 0.7397 0.7638; 0.2303 0.0127 0.2683; 0.2570 0.0253 0.7527; 0.2561 0.2752 0.0423; 0.2333 0.5004 0.7756; 0.2652 0.7545 0.0377; 0.5047 0.9886 0.0275; 0.5178 0.9876 0.5302; 0.4819 0.7472 0.7722; 0.7322 0.0023 0.2665; 0.7415 0.5117 0.2622; 0.7347 0.4943 0.7752; 0.7682 0.7616 0.5283", "O": "0.1459 0.1242 0.1287; 0.0678 0.0982 0.3708; 0.1723 0.1086 0.6035; 0.0776 0.0836 0.8616; 0.1024 0.3690 0.1566; 0.1835 0.3945 0.4102; 0.1146 0.3585 0.6530; 0.1394 0.3630 0.9024; 0.1623 0.6064 0.1212; 0.0687 0.6067 0.3623; 0.1664 0.6066 0.6193; 0.0711 0.6078 0.8735; 0.1016 0.8703 0.1175; 0.1579 0.8699 0.4046; 0.1191 0.8664 0.6725; 0.3985 0.1445 0.1172; 0.3200 0.1478 0.3673; 0.4117 0.1367 0.6364; 0.3185 0.1638 0.8740; 0.3543 0.3995 0.1730; 0.4350 0.3545 0.4247; 0.3658 0.3888 0.6640; 0.3889 0.3957 0.9168; 0.4166 0.6556 0.1068; 0.3214 0.6443 0.3591; 0.4206 0.6432 0.6142; 0.3117 0.6584 0.8632; 0.3539 0.8878 0.1586; 0.4094 0.8741 0.4079; 0.3644 0.8834 0.6499; 0.3798 0.8918 0.9022; 0.6455 0.1135 0.1198; 0.5690 0.1034 0.3685; 0.6739 0.1014 0.6079; 0.5670 0.1016 0.8624; 0.6073 0.3663 0.1587; 0.6820 0.3885 0.4130; 0.6149 0.3555 0.6560; 0.6369 0.3602 0.9075; 0.6591 0.6089 0.1093; 0.5738 0.6023 0.3633; 0.6717 0.6025 0.6181; 0.5634 0.5962 0.8640; 0.6020 0.8661 0.1533; 0.6574 0.8713 0.4072; 0.6121 0.8623 0.6582; 0.6481 0.8716 0.9066; 0.8989 0.1214 0.1057; 0.8188 0.1467 0.3590; 0.9232 0.1421 0.6179; 0.8197 0.1482 0.8618; 0.8555 0.3720 0.1545; 0.9312 0.3584 0.4081; 0.8666 0.3862 0.6552; 0.8918 0.3808 0.9045; 0.9032 0.6317 0.1224; 0.8247 0.6511 0.3645; 0.9200 0.6425 0.6076; 0.8164 0.6481 0.8623; 0.8463 0.8696 0.1656; 0.9125 0.8779 0.4090; 0.8630 0.8864 0.6584; 0.9167 0.8709 0.9154"}}, "notes_on_the_results": {"doubts": ["In r²SCAN the band by the tetragonal structure settled on another way than in r²SCAN+rVV10, so its top (35.7 meV per formula unit) isn't counted as this route's barrier.", "In r²SCAN, the reversed state of the route with the layers changing roles distorted past our own limits for counting it as that phase, or changed its variant. It ended 0.30 Å rms from the pure polar phase, with 5 atoms over 0.7 Å from its sites, and 38% of the way to the monoclinic phase.", "On the route with the layers changing roles none of HSE06's inner points lies above the end, so it's given no barrier.", "In PET-MAD the free path passes through a structure 41 meV per formula unit below both polar states. The barrier that is given counts from the start, and the climb out of that structure is larger.", "The structure found as the free path's top lies no higher than an end of its path in PBEsol (15.4 meV per formula unit) and HSE06 (9.7 meV per formula unit), so it's no top there, and isn't given as a barrier."]}, "run_times": ["tighter r²SCAN+rVV10 relaxations of the phases in our DFT code, 6 runs (95 atoms): 103 to 1,288 s each on 8 vCPUs (Intel Xeon).", "one route's r²SCAN+rVV10 relaxations and elastic bands in our DFT code, with starts and steps from PET-MAD, 4 runs (95 atoms): 933 to 2,864 s each on 8 vCPUs (Intel Xeon).", "a search for paths with PET-MAD, and its r²SCAN+rVV10 saddles in our DFT code, 2 runs (95 atoms): 1,044 to 2,150 s each on 16 vCPUs (AMD EPYC, Intel Xeon).", "r²SCAN+rVV10 single points in our DFT code, with a search for lower electronic states and Bader charges (95 atoms): 1,626 s on 8 vCPUs (AMD EPYC).", "the phases, bands and saddle relaxed again in r²SCAN, in our DFT code, with steps from PET-MAD (95 atoms): 4,743 s on 8 vCPUs (AMD EPYC).", "tighter r²SCAN relaxations of the phases in our DFT code (95 atoms): 578 s on 8 vCPUs (Intel Xeon).", "r²SCAN single points in our DFT code, with a search for lower electronic states (95 atoms): 638 s on 8 vCPUs (AMD EPYC).", "the phases, bands and saddle relaxed again in PBEsol, in our DFT code, with steps from PET-MAD (95 atoms): 2,399 s on 8 vCPUs (AMD EPYC).", "tighter PBEsol relaxations of the phases in our DFT code (95 atoms): 287 s on 8 vCPUs (AMD EPYC).", "PBEsol single points in our DFT code, with a search for lower electronic states (95 atoms): 267 s on 8 vCPUs (AMD EPYC).", "the phases, bands and saddle relaxed again in LDA, in our DFT code, with steps from PET-MAD (95 atoms): 3,788 s on 8 vCPUs (Intel Xeon).", "tighter LDA relaxations of the phases in our DFT code (95 atoms): 404 s on 8 vCPUs (Intel Xeon).", "LDA single points in our DFT code, with a search for lower electronic states (95 atoms): 380 s on 8 vCPUs (Intel Xeon).", "HSE06 single points in our DFT code, with a search for lower electronic states (95 atoms): 5,199 s on 16 vCPUs (Intel Xeon).", "r²SCAN+rVV10 single points in our DFT code, with a search for lower electronic states and Berry phases (95 atoms): 1,787 s on 8 vCPUs (AMD EPYC).", "r²SCAN single points in our DFT code, with a search for lower electronic states and Berry phases (95 atoms): 2,549 s on 8 vCPUs (AMD EPYC).", "PBEsol single points in our DFT code, with a search for lower electronic states and Berry phases (95 atoms): 1,604 s on 8 vCPUs (Intel Xeon).", "LDA single points in our DFT code, with a search for lower electronic states and Berry phases (95 atoms): 509 s on 8 vCPUs (AMD EPYC).", "HSE06 single points in our DFT code, with a search for lower electronic states, 2 runs (95 atoms): 15 to 80 s each on one H100."]}